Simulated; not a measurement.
{"step": "CoCp(CO)2* + H* → Co(CO)2* + CpH*", "covered_by": "H*, 12 in the cell, or 8.1 a nm²", "abbreviations": {"CpH": "cyclopentadiene, C5H6", "Cp": "cyclopentadienyl, C5H5"}, "face": "CoSi₂(111)", "about": "Part of a network of reactions for the thermal atomic layer deposition of CoSi2 on itself. The slab was cut from the crystal at rev-vdW-DF2's lattice (a = 5.349 Å), and is 10.7 Å thick, with its lowest 50% of atoms held and Si outermost. In rev-vdW-DF2 it had the lowest surface energy of 18 endings of 9 low-index faces that aren't polar, each in its smallest cell, at chemical potentials midway between those of the film's equilibria with its two neighbouring solids. In rev-vdW-DF2's tests of this slab with Cl, CO and an adatom, a finer k-mesh than the energies' moved an energy of adsorption by up to 0.02 eV (1.6%), a wider cell (where the site was the same) by 0.01 eV (1.2%), and more held layers by 0.09 eV (7.5%), where the percentages are of those energies' mean size.", "method": "Plane-wave PAW DFT in our DFT code. rev-vdW-DF2 made the structures and vibrations, from starts that learned potentials proposed, and r²SCAN+rVV10, optB88-vdW and RPBE are single points on those structures. optB88-vdW is close kin to rev-vdW-DF2, so their agreement shows little. RPBE has no dispersion, so it binds large fragments too weakly, to the slab and to each other. A star marks what is adsorbed. Energies are electronic, with no zero-point energy unless they say so. PET-MAD ran with D3 dispersion. The slab is Co48Si96, with its lowest 72 atoms held, in a cell of 1.49 nm² by 30 Å, with a dipole correction. Its k-mesh is 2×2 shifted for structures and 3×3 shifted for energies, which are extrapolated from a Gaussian smearing of 0.2 eV. Each energy had a search for lower electronic states. rev-vdW-DF2's also tested for a magnet, and the other methods have spin only where it found one. In a bond or a structure the slab's atoms are marked (s) and the layer's (l), and z is from the slab's highest atom under the layer alone. Atoms count as bonded within 1.22 times the sum of their covalent radii plus 0.1 Å, and hollows of different stacking aren't told apart. Wavenumbers are with the slab held still, so by the reduced mass the stretch of a bond to one of its atoms is too low, by up to about half where that atom is much the lighter. The layer is held still too, so the stretch of a heavy atom's bond to one of its light atoms can be several times too low. The layer's copies are spectators, and whatever the equation names is added to them. Every structure has that same count, which stay whole on the slab but are arranged anew, and its energy is taken against the layer alone, as its own search arranged it, which needn't be the lowest way. What is added can squeeze the spectators into the rest of a small cell, which can cost more than on a wide face at this coverage. Only a metal atom that is added, bare or in a complex, may bond to spectators, and not if one of its ligands is their like. Any other bond to one counts as another species, and so as another step. Whether such a layer would form, or last at a process's temperature, isn't tested here. Each reactant and product is at its lowest found, in a cell of its own with the whole layer. But CoCp(CO)2* was sought by landing the free molecule, so a lower form may lie behind a barrier. A path may pass through such a form, and the values still count from the given one.", "the_layer_alone_in_rev-vdW-DF2": {"copies_by_their_bonds": {"H to 1 Co and 1 Si": 12}}, "search": "The learned potential PET-MAD began 64 scans, tried tops in 128 further arrangements of the spectators, and refined the lowest. DFT tried 2 of its lowest paths, and a lower one may exist. Moves between sites, of the spectators too, are taken to be faster than the step.", "known_errors": ["Against 15 barriers of small molecules on Ru, Rh, Ir and NiAl, derived from measurements (three are those of functionals that match molecular beams, one of them RPBE), the mean absolute error was 0.41 eV (46% of the mean size) in rev-vdW-DF2, 0.50 (55%) in r²SCAN+rVV10, 0.35 (39%) in optB88-vdW and 0.16 (18%) in RPBE. On average rev-vdW-DF2 put the 7 from the gas 0.56 eV (77%) too low, the 5 splittings on the surface 0.29 eV (31%) too low and the 3 recombinations 0.28 eV (22%) too high. In rev-vdW-DF2, 29 differences between them of over 0.2 eV (0.87 on average) were 58% off, and 86% had the right sign. So rev-vdW-DF2 missed our pass mark (0.2 eV and 25%, with differences under 50% off and 85% right in sign). RPBE met it. Trends between faces are barely tested. No measured case had a halogen, a precursor or a large ligand, or was on Mo or a silicide.", "In all 26 whole reactions that were checked against tabulated enthalpies (of metal halides, carbonyls and RuO₄), all four methods put the way from the gaseous precursor to the film too far uphill, by a mean 1.6 to 1.9 eV a molecule (47% to 57% of the mean size). Their spread doesn't show this error, and how it's shared among the steps is unknown.", "That check is of clean faces. Among spectators only two values were checked, water's binding among O on Ru and CO's barrier to burning among O on Rh (with 0.44 of a layer, against the measured 0.5), and the mean absolute error was 0.18 eV (20% of the mean size) in rev-vdW-DF2, 0.33 (37%) in r²SCAN+rVV10, 0.18 (21%) in optB88-vdW and 0.27 (30%) in RPBE. These are too few for a pass.", "A lower arrangement may exist. A fragment that is no step's reactant has seldom had such a start.", "Of 161 random states and tops on covered faces, a search twice as long from another seed found one lower by over 0.1 eV for 29 (18%), by 1.12 eV at most, and only a higher one for 25. It found one for 1 of the 2 that had none.", "In 14 random cases with no spin in the narrower cells, VASP's r²SCAN+rVV10 gave the saddles' heights over their two ends within 0.008 eV of this program's on average (1.0% of their mean size), and 0.04 eV at worst."], "outcome": "The top is a saddle that was converged on DFT's forces, with a negative curvature along its mode. DFT relaxations from its two sides gave the structures before and after it. Those could stop at 0.05 eV/Å, so either may be a shelf and no true minimum. It's the highest point of a path of several stages, not all of which DFT followed. An earlier saddle, 0.60 eV lower in rev-vdW-DF2, changes how the reactants are bound, and this top is from a further search that began beyond it.", "top_above_the_reactants_eV": {"covered": {"rev-vdW-DF2": 2.18, "r²SCAN+rVV10": 2.53, "optB88-vdW": 2.14, "RPBE": 2.16, "range": "0.39 eV, 17% of their mean size (0.39 eV without RPBE)"}, "clean": {"rev-vdW-DF2": 1.37, "r²SCAN+rVV10": 1.57, "optB88-vdW": 1.33, "RPBE": 1.48}}, "rates": {"about": "By transition-state theory, at kT/h over the highest in free energy of the top and the two sides, with no tunnelling, diffusion or count of equivalent paths. Where two fragments meet, a constant is per site, and is to be multiplied by both coverages. The adsorbate's atoms vibrate harmonically on a rigid slab, with imaginary modes and those under 50 cm⁻¹ raised to that, which understates the entropy of what is loosely bound. They leave out the layer's own vibrations and the entropy of its arrangements. The products apart have no energy here, so no rise to them is counted.", "°C": [200, 300, 400], "forward": {"rev-vdW-DF2_zero_point_change_to_the_top_eV": 0.08, "rev-vdW-DF2_prefactor_over_the_top_at_300_°C_per_s": "2.4e+12", "log10_rate_constant_per_s": {"rev-vdW-DF2": [-11.8, -7.5, -4.6], "r²SCAN+rVV10": [-15.5, -10.6, -7.2], "optB88-vdW": [-11.3, -7.1, -4.2], "RPBE": [-11.6, -7.4, -4.4], "range": [4.2, 3.5, 3.0], "range_without_RPBE": [4.2, 3.5, 3.0]}}}, "in_rev-vdW-DF2": {"apart": {"CoCp(CO)2*": "Co to 1 Co and 2 Si; C to 1 Si (×2)", "H*": "H to 1 Co and 1 Si"}, "along_the_path": {"before": {"eV_against_the_top_on_the_structures_mesh": -1.57, "parting_Co1–C8_Å": 2.15, "forming_C4–H16_Å": 1.1, "bonded": "Co to 1 Co and 1 Si; C to 1 Si (×2)"}, "top": {"eV_against_the_top_on_the_structures_mesh": 0.0, "parting_Co1–C8_Å": 2.28, "forming_C4–H16_Å": 1.1, "bonded": "Co to 1 Co and 3 Si; C to 1 Si (×2)"}, "after": {"eV_against_the_top_on_the_structures_mesh": -1.62, "parting_Co1–C8_Å": 5.48, "forming_C4–H16_Å": 1.11, "bonded": "Co to 3 Co and 4 Si"}}, "at_the_top": {"bonds_to_the_slab_Å": {"Co1–Si(s)": [2.24, 2.49, 2.77], "Co1–Co(s)": [2.59], "C6–Si(s)": [1.94], "C14–Si(s)": [1.95]}, "own_bonds_Å": {"C2–C4": 1.5, "C4–C6": 1.54, "Co1–C8": 2.28, "C6–C8": 1.54, "C2–C10": 1.35, "C8–C10": 1.46, "Co1–C12": 1.75, "C12–O13": 1.16, "Co1–C14": 2.06, "C14–O15": 1.19}, "bader_charge_e": -1.19, "bader_charges_e": {"Co1": 0.26, "C2": -0.04, "C4": 0.03, "C6": -0.58, "C8": -0.1, "C10": -0.03, "C12": 0.91, "O13": -1.11, "C14": 0.37, "O15": -1.07}, "work_function_eV": {"the_layer_alone": 4.3, "with_it": 4.74}, "wavenumbers_cm-1": "51 74 77 82 100 111 143 150 170 175 202 224 249 292 364 406 421 459 510 522 558 687 729 768 853 884 915 945 969 1014 1063 1068 1102 1118 1216 1233 1281 1340 1382 1535 1730 1962 2868 2908 2964 3027 3097 3117", "to_the_nearest_spectators_Å": ["H16–H(l) 2.10", "H16–H(l) 2.20", "C12–H(l) 2.49"], "structure_Å": "Co1 0.00 0.00 1.28; C2 -0.34 -2.89 3.80; H3 -1.05 -3.19 4.56; C4 0.14 -3.81 2.72; H5 0.42 -4.82 3.06; C6 1.31 -3.05 2.07; H7 2.24 -3.36 2.60; C8 1.09 -1.59 2.50; H9 2.02 -1.03 2.61; C10 0.19 -1.65 3.65; H11 -0.04 -0.80 4.29; C12 0.86 0.99 2.43; O13 1.48 1.57 3.23; C14 -1.47 1.28 1.95; O15 -2.03 1.29 3.00; H16 -0.69 -3.97 2.00; Si(s) -0.50 0.37 -1.41; Co(s) 0.60 -1.52 -0.72; Si(s) -1.47 -1.63 0.12; Si(s) 1.78 0.27 -0.05; Si(s) 1.65 -3.44 0.20; Si(s) -1.56 2.20 0.23; H(l) -1.73 -5.73 1.51; H(l) -2.31 -2.94 0.93; H(l) 0.77 2.89 0.84"}}, "notes": ["CoCp(CO)2* is bound differently on the clean face (Co to 1 Co and 1 Si; C to 1 Co), so the two faces' values are of unlike states.", "Some of the clean face's values are from a cell of another width.", "On the clean face, the reactants are still whole on both sides of the saddle, so it only changes how they're bound."], "doubts": ["Some of these results are doubtful; see the notes after them."], "notes_on_the_results": {"doubts": ["On a rigid slab the saddle has no imaginary mode, so its lowest one is left out of the rates.", "The new bond has already formed in the minimum before this top. DFT didn't follow the way there, so the barrier may be too low."]}, "run_times": ["a search for a fragment's layers with the learned potential PET-MAD (179 atoms): 4,039 s on 16 vCPUs (Intel Xeon).", "anneals by molecular dynamics, and relaxations with a learned potential, and not DFT (156 atoms): 36 s on one shared H100.", "relaxations with a learned potential, and not DFT (156 atoms): 1 s on one shared H100.", "rev-vdW-DF2 relaxation of a slab in our DFT code, 4 runs (156 atoms): 91 to 229 s each on 16 vCPUs (AMD EPYC, Intel Xeon).", "rev-vdW-DF2 single point on a slab in our DFT code, with a search for lower electronic states, 4 runs (156 to 172 atoms): 85 to 749 s each on 16 vCPUs (AMD EPYC, Intel Xeon).", "a search for a fragment's poses with the learned potential PET-MAD (159 atoms): 2,742 s on 16 vCPUs (AMD EPYC).", "a search for a step's saddles with the learned potential PET-MAD, 3 runs (160 to 172 atoms): 4,866 to 14,613 s each on 16 vCPUs (AMD EPYC, Intel Xeon).", "a search for a fragment's poses among spectators with the learned potential PET-MAD (171 atoms): 2,011 s on 16 vCPUs (Intel Xeon).", "rev-vdW-DF2 search for a saddle and its ends in our DFT code, with the learned potential PET-MAD choosing the steps, 2 runs (172 atoms): 2,378 to 4,243 s each on 16 vCPUs (AMD EPYC).", "r²SCAN+rVV10 single point on a slab in our DFT code, with a search for lower electronic states, 2 runs (156 to 172 atoms): 469 to 879 s each on 16 vCPUs (Intel Xeon).", "optB88-vdW single point on a slab in our DFT code, with a search for lower electronic states, 2 runs (156 to 172 atoms): 81 to 91 s each on 16 vCPUs (AMD EPYC).", "RPBE single point on a slab in our DFT code, with a search for lower electronic states, 2 runs (156 to 172 atoms): 109 to 118 s each on 16 vCPUs (Intel Xeon).", "rev-vdW-DF2 force constants of an adsorbate by finite differences in our DFT code, 3 runs (172 atoms): 931 to 2,036 s each on 16 vCPUs (AMD EPYC, Intel Xeon)."]}